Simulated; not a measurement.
{"formula": "La8RuRh2Ir", "space_group": "P2/m", "property": "orbital make-up of the electronic states", "method": {"name": "r²SCAN, with Löwdin's projections of the states", "program": "our DFT code", "known_error": "In our tests on 61 crystals, our DFT code and VASP agreed within 0.05 eV on a centre and 1 point on a share nine times in ten, but another choice of orbitals often changes a share by 10 to 60% of itself, and typically moves a centre by 0.1 eV, or by 0.3 for an early metal's d and 0.7 for a metal's p."}, "notes": ["Our DFT code projects the states on free atoms' orbitals, made orthogonal by Löwdin's method, and our own script averages over energy, so counts and shares are approximate.", "A shell's centre is the mean energy of the middle 80% of its filled states, over all its element's atoms, and its marks are the means around their 10% and 90% points. Its count includes its share of the bonds, so a formally empty shell has one too.", "Energies are from the Fermi level, and states are counted down to −12 eV, or −17 for La 5d. A shell may have gaps between its marks, so its centre is a mean and needn't be a level. Weight in a distant band can pull a mark far out, and the centre too.", "Densities of states are of both spins, and are converged to about 5%, except beside narrow peaks and in dips. Those at the Fermi level are averaged over about 0.1 eV, so beside a steep edge they take in its tail.", "The rest of the states lies in shells that aren't named, such as most elements' outer s, or in no orbital, as between the atoms. Most metals' empty p shells aren't projected on, so their neighbours' counts and shares take in part of that weight.", "The d shell of La is wide enough to take in part of the neighbours' states, so its weight in the filled states and at the Fermi level can be too high.", "The f shell of La is empty in the free atom, so its count is mixed in from other states, and its weight in the filled states and at the Fermi level depends much on the projection.", "These states are calculated without spin–orbit coupling, which would split Ir 5d."], "values": {"filled_shells": {"La 5d": {"electrons_per_atom": 2.0, "centre_eV": -1.94, "lower_mark_eV": -3.4, "upper_mark_eV": -0.3}, "La 4f": {"electrons_per_atom": 0.2, "centre_eV": -2.17, "lower_mark_eV": -3.2, "upper_mark_eV": -0.4}, "Ru 4d": {"electrons_per_atom": 7.4, "centre_eV": -2.15, "lower_mark_eV": -2.9, "upper_mark_eV": -1.6}, "Rh 4d": {"electrons_per_atom": 8.3, "centre_eV": -2.86, "lower_mark_eV": -3.4, "upper_mark_eV": -2.2}, "Ir 5d": {"electrons_per_atom": 8.0, "centre_eV": -3.0, "lower_mark_eV": -3.5, "upper_mark_eV": -2.2}}, "states_at_the_fermi_level_per_eV_per_atom": 0.77, "mean_states_per_eV_per_atom_in_ranges_from_the_fermi_level": {"−1.5 to 0 eV": 0.63, "−0.3 to 0 eV": 0.65, "0 to 0.3 eV": 0.94, "0 to 1.5 eV": 1.47}, "shares_at_the_fermi_level_percent": {"La 5d": 72, "La 4f": 7, "Rh 4d": 3, "Ru 4d": 2, "Ir 5d": 1, "the rest": 16}, "states_at_the_fermi_level_per_eV_per_atom_of_its_element": {"La 5d": 0.83, "La 4f": 0.077, "Ru 4d": 0.15, "Rh 4d": 0.13, "Ir 5d": 0.093}}, "structure": {"cell": {"a": 6.762, "b": 8.583, "c": 6.801, "beta": 90.48}, "sites": [["La", "2m", 0.276, 0, 0.3257], ["La", "2n", 0.2799, 0.5, 0.3282], ["La", "4o", 0.2155, 0.2468, 0.8277], ["Ru", "1a", 0, 0, 0], ["Rh", "2l", 0.5, 0.2499, 0.5], ["Ir", "1b", 0, 0.5, 0]], "relaxed_in": "r²SCAN", "starting_structure": "a calculated one from the Alexandria database"}, "ground_state": {"method": "r²SCAN", "program": "our DFT code", "energy_above_hull_meV_per_atom": 18, "magnetic_order": "none"}, "notes_on_the_results": {"notes": ["Within 1.5 eV of the Fermi level the density of states, per eV and atom and averaged over about 0.1 eV, is highest (1.90) at +1.00 eV. Within 1.5 eV of the Fermi level it is lowest (0.30) at −0.50 eV."]}, "run_times": {"this_property": ["Our DFT code, r²SCAN single point with density of states (12 atoms, 120 k-points, 800-point k-mesh for the density of states): 93 s on 16 vCPUs (AMD EPYC)."]}}